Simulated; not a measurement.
{"formula": "Ca2NiPt4Si3", "space_group": "P-4m2", "property": "Bader charges", "method": {"name": "r²SCAN, with Bader's analysis of the density", "program": "our DFT code", "known_error": "In our tests on over 100 crystals, our DFT code's and VASP's mean charges of an element differed by 0.01 e in the median, and by about 0.3 e at most, in perchlorates, where our DFT code's match a calculation with all the electrons."}, "notes": ["Sites are numbered by element in the order of the structure's list, and are given only where an element's atoms differ by 0.05 e or more.", "A Bader charge is not an oxidation state: in a salt it's usually smaller, and in an alloy it also counts how the atoms share the space.", "Our own script averages the atoms' charges, and gives any maximum of the density on a bond between two like atoms of a non-metal or metalloid to those atoms.", "Electrons between the atoms, as in an electride, count as an atom's unless the density has a maximum there.", "The values leave out spin–orbit coupling."], "caution": "The crystal's structure or ground state is in some doubt; see the notes after the results.", "structure": {"cell": {"a": 4.139, "c": 10.023}, "sites": [["Ca", "2g", 0, 0.5, 0.2409], ["Ni", "1a", 0, 0, 0], ["Pt", "1c", 0.5, 0.5, 0.5], ["Pt", "1d", 0, 0, 0.5], ["Pt", "2g", 0, 0.5, 0.8658], ["Si", "1b", 0.5, 0.5, 0], ["Si", "2g", 0, 0.5, 0.6326]], "relaxed_in": "r²SCAN", "starting_structure": "a calculated one from the Alexandria database"}, "values": {"mean_charges_e": {"Ca": 1.44, "Ni": 0.13, "Pt": -1.48, "Si": 0.98}, "charges_of_unlike_sites_e": {"Pt1": -1.26, "Pt2": -1.24, "Pt3": -1.72, "Si1": 0.73, "Si2": 1.1}, "mean_basin_volumes_Å3": {"Ca": 12.7, "Ni": 12.8, "Pt": 24.2, "Si": 12.2}}, "ground_state": {"method": "r²SCAN", "program": "our DFT code", "energy_above_hull_meV_per_atom": 76, "magnetic_order": "ferromagnetic", "kind_of_order_is_decided_in_this_method": false}, "notes_on_the_results": {"notes": ["The remaining notes are on the crystal's structure and ground state.", "The magnetic order is undecided, since the lowest states are too close to rank with confidence. DFT often gives a metal weak moments that the real one lacks, so this one's may not be real."]}, "run_times": {"this_property": ["Our DFT code, r²SCAN single point with Bader charges (10 atoms, 576 k-points, spin-polarised): 53 s on 16 vCPUs (AMD EPYC)."]}}